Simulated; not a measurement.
{"formula": "Li3Hg", "space_group": "Fm-3m", "property": "orbital make-up of the electronic states", "method": {"name": "r²SCAN, with Löwdin's projections of the states", "program": "our DFT code", "known_error": "In our tests on 61 crystals, our DFT code and VASP agreed within 0.05 eV on a centre and 1 point on a share nine times in ten, but another choice of orbitals often changes a share by 10 to 60% of itself, and typically moves a centre by 0.1 eV, or by 0.3 for an early metal's d and 0.7 for a metal's p."}, "notes": ["Our DFT code projects the states on free atoms' orbitals, made orthogonal by Löwdin's method, and our own script averages over energy, so counts and shares are approximate.", "A shell's centre is the mean energy of the middle 80% of its filled states, over all its element's atoms, and its marks are the means around their 10% and 90% points. Its count includes its share of the bonds, so a formally empty shell has one too.", "Energies are from the Fermi level, and states are counted down to −17 eV. A shell may have gaps between its marks, so its centre is a mean and needn't be a level. Weight in a distant band can pull a mark far out, and the centre too.", "Densities of states are of both spins, and are converged to about 5%, except beside narrow peaks and in dips. Those at the Fermi level are averaged over about 0.1 eV, so beside a steep edge they take in its tail.", "These states are calculated without spin–orbit coupling, which would split Hg 5d."], "caution": "Some of these results are doubtful; see the notes after them.", "structure": {"cell": {"a": 6.504}, "sites": [["Li", "4a", 0, 0, 0], ["Li", "8c", 0.25, 0.25, 0.25], ["Hg", "4b", 0.5, 0.5, 0.5]], "relaxed_in": "r²SCAN", "starting_structure": "a measured one from the Crystallography Open Database"}, "values": {"filled_shells": {"Hg 5d": {"electrons_per_atom": 10.0, "centre_eV": -7.53, "lower_mark_eV": -7.6, "upper_mark_eV": -7.4}}, "states_at_the_fermi_level_per_eV_per_atom": 0.39, "mean_states_per_eV_per_atom_in_ranges_from_the_fermi_level": {"−1.5 to 0 eV": 0.31, "−0.3 to 0 eV": 0.41, "0 to 0.3 eV": 0.38, "0 to 1.5 eV": 0.32}, "shares_at_the_fermi_level_percent": {"Hg 5d": 1, "the rest": 99}, "states_at_the_fermi_level_per_eV_per_atom_of_its_element": {"Hg 5d": 0.011}}, "ground_state": {"method": "r²SCAN", "program": "our DFT code", "energy_above_hull_meV_per_atom": 0, "magnetic_order": "none"}, "notes_on_the_results": {"notes": ["Within 1.5 eV of the Fermi level the density of states, per eV and atom and averaged over about 0.1 eV, is highest (0.42) at −0.25 eV. Within 1.5 eV of the Fermi level it is lowest (0.21) at −1.25 eV.", "The rest of the states lies in shells that aren't named, such as most elements' outer s, or in no orbital, as between the atoms. At the Fermi level it is so large that the named shells are a poor description. Most metals' empty p shells aren't projected on, so their neighbours' counts and shares take in part of that weight."]}, "run_times": {"this_property": ["Our DFT code, r²SCAN single point with density of states (4 atoms, 10×10×10 k-mesh, 18×18×18 k-mesh for the density of states): 7 s on 4 vCPUs (AMD EPYC)."]}}